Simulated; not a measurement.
{"formula": "BeCdSn2As4", "space_group": "I-42m", "property": "spin–orbit splittings at the band edges", "method": {"name": "r²SCAN with spin–orbit coupling", "program": "dft", "known_error": "In our tests on 11 semiconductors with no atom heavier than tellurium, r²SCAN's split-off energies were typically 5% under the measured ones (in Carrier and Wei, arXiv:cond-mat/0403409), while its gaps are usually too narrow, and its spin splittings have had only one test against measurement (Sakano et al., arXiv:1205.3005)."}, "notes": ["The bands, and so the gap, were made self-consistent with spin–orbit coupling, with no atom moved.", "Coordinates of k are in the reciprocal axes of the conventional cell.", "The remaining notes are on the crystal's structure and ground state.", "The ground state's two gaps alone don't show whether spin–orbit coupling has inverted the bands.", "With spin–orbit coupling a gap in r²SCAN+rVV10 is usually too narrow, unless the bands are inverted, so it needn't be nearer the real one than the gap without."], "caution": "Some of these results are doubtful; see the notes after them.", "structure": {"cell": {"a": 5.879, "c": 11.437}, "sites": [["Be", "2a", 0, 0, 0], ["Cd", "2b", 0, 0, 0.5], ["Sn", "4d", 0, 0.5, 0.25], ["As", "8i", 0.2242, 0.2242, 0.1114]], "relaxed_in": "r²SCAN+rVV10", "starting_structure": "a calculated one from the Alexandria database"}, "values": {"r²SCAN_gap_without_the_coupling_eV": 0.34, "r²SCAN_gap_with_the_coupling_eV": 0.24, "valence_top_at": "Γ", "conduction_bottom_at": "near k = (0.5, 0.5, 0)", "valence_split_off_energy_eV": 0.32, "valence_spin_splitting_meV": 1, "valence_spin_splitting_coefficient_α_eV_Å": 0.32, "conduction_spin_splitting_meV": 2, "conduction_spin_splitting_coefficient_α_eV_Å": 0.2}, "ground_state": {"method": "r²SCAN+rVV10", "program": "dft", "energy_above_hull_meV_per_atom": 10, "magnetic_order": "none"}, "notes_on_the_results": {"notes": ["In so narrow a gap the coupling may have inverted the bands, which this calculation doesn't check.", "r²SCAN's gap with the coupling, 0.24 eV, is well under HSE06's with spin–orbit coupling, 0.55, which can make the spin splittings many times too large.", "Without the coupling, the valence edge at Γ has three levels within 142 meV. With it, the second pair of levels there lies 80 meV lower than the first, and the third 379 meV lower. That fits one threefold level which the crystal field has split, with a split-off energy of 315 meV, though the levels' orbitals weren't examined.", "Without the coupling, the conduction edge isn't a threefold level that lies clear of the other bands, so it gets no split-off energy.", "Spins at the valence edge: the band's two branches lie 1.3 meV apart. Near Γ they part by 2αk, with a linear coefficient α of 0.32 eV Å across [0 0 1] and next to nothing along it. The two branches carry next to no spin. What they have is about 1% of a full spin, and its share on one axis, 50%, doesn't count.", "Spins at the conduction edge: the band's two branches lie 1.6 meV apart. The edge lies 0.004 Å⁻¹ from the zone-boundary point k = (0.5, 0.5, 0), where time reversal makes them meet, and under 1 meV lower than the band there. Near that point they part by 2αk, with a linear coefficient α of 0.20 eV Å along [1 −1 0], 0.16 along [1 1 0], and next to nothing at right angles to both. The spins circle round the point at right angles to k, in Rashba's pattern. Their component along any one axis makes up at most 61% of their squared length, with each direction of k weighted by its splitting squared. The points that are equivalent to it, or nearly, have other axes, and over them all the share is 50%.", "The remaining notes are on the crystal's structure and ground state.", "In r²SCAN+rVV10, a gap as narrow as this crystal's is often half the real one, or less."]}, "run_times": {"this_property": ["r²SCAN single point, 2 runs (8 atoms): 4 s (75 k-points) and 6 s (200 k-points) on 4 vCPUs (AMD EPYC).", "r²SCAN single point with band energies, 3 runs (8 atoms, 147 k-points): from 10 s (bands at 3 k-points) to 23 s (bands at 70 k-points) on 4 vCPUs (AMD EPYC), summing to 44 s.", "r²SCAN+SOC single point with band energies (8 atoms, 75 k-points, with a search for the band edges): 1.7 min on 16 vCPUs (Intel Xeon).", "Together these used 30 vCPU-minutes."]}}